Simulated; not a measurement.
{"fragment": "CH3C", "formula": "C2H3", "face": "Rh(100)", "about": "Part of a network of reactions for the thermal atomic layer deposition of Rh on itself. The slab was cut from the crystal at rev-vdW-DF2's lattice (a = 3.811 Å), and is 7.6 Å thick, with its lowest 60% of atoms held. In rev-vdW-DF2 its surface energy is 14% above that of the lowest face that was tried, (111). In rev-vdW-DF2's tests of this slab with Cl, CO and an adatom, a finer k-mesh than the energies' moved an energy of adsorption by up to 0.01 eV (0.6%), a wider cell (where the site was the same) by 0.007 eV (0.4%), and more held layers by 0.02 eV (1.1%), where the percentages are of those energies' mean size.", "method": "Plane-wave PAW DFT. rev-vdW-DF2 made the structures and vibrations, from starts that learned potentials proposed, and r²SCAN+rVV10, optB88-vdW and RPBE are single points on those structures. optB88-vdW is close kin to rev-vdW-DF2, so their agreement shows little, and RPBE has no dispersion, so it binds large fragments too weakly. A star marks what is adsorbed. Each fragment is alone in its cell on a clean face, where a film that grows is crowded and rough. Energies are electronic, with no zero-point energy unless they say so. The slab is Rh80, with its lowest 48 atoms held, in a cell of 1.16 nm² by 25 Å, with a dipole correction. Its k-mesh is 2×2 shifted for structures and 3×3 for energies, which are extrapolated from a Gaussian smearing of 0.2 eV. Each energy had a search for lower electronic states. rev-vdW-DF2's also tested for a magnet, and the other methods have spin only where it found one. Free molecules and solids were relaxed in rev-vdW-DF2 too, in cells and meshes of their own, and each method has one cutoff for them and the slab. Atoms count as bonded within 1.22 times the sum of their covalent radii plus 0.1 Å, and hollows of different stacking aren't told apart. Wavenumbers are with the slab held still, so by the reduced mass the stretch of a bond to one of its atoms is too low, by up to about half where that atom is much the lighter.", "search": "The learned potential PET-MAD relaxed 40 starts, which were made by docking it at random sites. It then tried 16 changes to the lowest. Another learned potential relaxed 96 more starts. DFT relaxed 2 of the proposed structures.", "known_errors": ["Against 9 binding energies of H, O and small molecules on Ru, Rh and Ir, derived from measurements, the mean absolute error was 0.33 eV (29% of the mean size) in rev-vdW-DF2, 0.49 (43%) in r²SCAN+rVV10, 0.33 (29%) in optB88-vdW and 0.29 (25%) in RPBE. In rev-vdW-DF2, all of them were too strong. RPBE's error is mostly that of NH₃ and two alkanes, which it binds too weakly or not at all. In rev-vdW-DF2, 7 differences between them of over 0.2 eV (0.61 on average) were 25% off, and 100% had the right sign. So rev-vdW-DF2 missed our pass mark (0.2 eV and 25%, with differences under 50% off and 85% right in sign). Trends between faces are barely tested. No measured case had a halogen, a precursor or a large ligand, or was on Mo or a compound.", "A random 75 early fragments were searched again, about three times as hard and from another seed. In rev-vdW-DF2 that found a state over 0.1 eV lower (3% of a mean formation energy) in 6 of them, by at most 0.8 eV. The larger ones among them had had about 50 to 65 starts on PET-MAD, where later ones have 112."], "formation_energy_eV": {"reaction": "2 CH4(g) → CH3C* + 2.5 H2(g)", "rev-vdW-DF2": 0.75, "r²SCAN+rVV10": 0.79, "optB88-vdW": 0.83, "RPBE": 1.5, "range": "0.75 eV, 78% of their mean size (0.08 eV without RPBE)", "signs": "agree"}, "in_rev-vdW-DF2": {"bonded": "C to 4 Rh", "bonds_to_the_slab_Å": {"C1–Rh(s)": [2.11, 2.11, 2.12, 2.12]}, "own_bonds_Å": {"C1–C2": 1.51, "C2–H3": 1.1, "C2–H4": 1.1, "C2–H5": 1.1}, "bader_charge_e": -0.31, "bader_charges_e": {"C1": -0.41, "C2": 0.02, "H3": 0.03, "H4": 0.03, "H5": 0.03}, "work_function_eV": {"clean": 5.37, "with_it": 5.05}, "d_band_centre_of_the_bonded_atoms_when_clean_eV": -1.69, "largest_move_of_a_slab_atom_Å": 0.07, "wavenumbers_cm-1": "36 140 149 323 362 362 944 946 988 1325 1391 1396 2904 2969 2972", "structure_Å": "C1 0.00 0.00 1.03; C2 -0.01 -0.01 2.55; H3 -0.77 -0.71 2.93; H4 -0.24 0.99 2.95; H5 0.97 -0.32 2.95; Rh(s) -1.33 1.32 0.05; Rh(s) -1.33 -1.33 0.05; Rh(s) 1.32 1.32 0.05; Rh(s) 1.32 -1.33 0.05"}, "run_times": ["a search for a fragment's poses with the learned potential PET-MAD (85 atoms): 274 s on 16 vCPUs (Intel Xeon).", "relaxations with a learned potential, and not DFT (85 atoms): 18 s on one shared H100.", "rev-vdW-DF2 relaxation of a slab, 3 runs (80 to 85 atoms): 67 to 329 s each on 16 vCPUs (AMD EPYC, Intel Xeon).", "rev-vdW-DF2 single point on a slab, with a search for lower electronic states, 3 runs (80 to 85 atoms): 36 to 705 s each on 16 vCPUs (AMD EPYC).", "r²SCAN+rVV10 single point on a slab, with a search for lower electronic states, 2 runs (80 to 85 atoms): 157 to 636 s each on 16 vCPUs (AMD EPYC, Intel Xeon).", "optB88-vdW single point on a slab, with a search for lower electronic states, 2 runs (80 to 85 atoms): 126 to 129 s each on 16 vCPUs (Intel Xeon).", "RPBE single point on a slab, with a search for lower electronic states, 2 runs (80 to 85 atoms): 70 to 153 s each on 16 vCPUs (Intel Xeon).", "rev-vdW-DF2 force constants of an adsorbate by finite differences in the DFT code (85 atoms): 1,204 s on 16 vCPUs (Intel Xeon)."]}